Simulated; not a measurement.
{"formula": "SrRh2B2N", "space_group": "I4/mmm", "property": "orbital make-up of the electronic states", "method": {"name": "r²SCAN, with Löwdin's projections of the states", "program": "our DFT code", "known_error": "In our tests on 61 crystals, our DFT code and VASP agreed within 0.05 eV on a centre and 1 point on a share nine times in ten, but another choice of orbitals often changes a share by 10 to 60% of itself, and typically moves a centre by 0.1 eV, or by 0.3 for an early metal's d and 0.7 for a metal's p."}, "notes": ["Our DFT code projects the states on free atoms' orbitals, made orthogonal by Löwdin's method, and our own script averages over energy, so counts and shares are approximate.", "A shell's centre is the mean energy of the middle 80% of its filled states, over all its element's atoms, and its marks are the means around their 10% and 90% points. Its count includes its share of the bonds, so a formally empty shell has one too.", "What a shell has below the lowest energy that is counted, as in the 2s bands of N, O and F, is left out, so its count can be short.", "Energies are from the Fermi level, and states are counted down to −12 eV. A shell may have gaps between its marks, so its centre is a mean and needn't be a level. Weight in a distant band can pull a mark far out, and the centre too.", "Densities of states are of both spins, and are converged to about 5%, except beside narrow peaks and in dips. Those at the Fermi level are averaged over about 0.1 eV, so beside a steep edge they take in its tail.", "The rest of the states lies in shells that aren't named, such as most elements' outer s, or in no orbital, as between the atoms. Most metals' empty p shells aren't projected on, so their neighbours' counts and shares take in part of that weight.", "The empty d shell of Sr is projected on for the shares, and not for the counts.", "The d shell of Sr is wide enough to take in part of the neighbours' states, so its weight at the Fermi level can be too high."], "values": {"filled_shells": {"Rh 4d": {"electrons_per_atom": 8.3, "centre_eV": -2.38, "lower_mark_eV": -5.3, "upper_mark_eV": -0.7}, "B 2p": {"electrons_per_atom": 2.1, "centre_eV": -4.52, "lower_mark_eV": -6.4, "upper_mark_eV": -1.6}, "N 2p": {"electrons_per_atom": 4.3, "centre_eV": -5.19, "lower_mark_eV": -9.9, "upper_mark_eV": -1.1}}, "states_at_the_fermi_level_per_eV_per_atom": 0.24, "mean_states_per_eV_per_atom_in_ranges_from_the_fermi_level": {"−1.5 to 0 eV": 0.8, "−0.3 to 0 eV": 0.27, "0 to 0.3 eV": 0.19, "0 to 1.5 eV": 0.16}, "shares_at_the_fermi_level_percent": {"Rh 4d": 60, "B 2p": 19, "Sr 4d": 6, "N 2p": 5, "the rest": 10}, "states_at_the_fermi_level_per_eV_per_atom_of_its_element": {"Sr 4d": 0.087, "Rh 4d": 0.42, "B 2p": 0.14, "N 2p": 0.075}}, "structure": {"cell": {"a": 3.851, "c": 10.154}, "sites": [["Sr", "2a", 0, 0, 0], ["Rh", "4d", 0, 0.5, 0.25], ["B", "4e", 0, 0, 0.3588], ["N", "2b", 0, 0, 0.5]], "relaxed_in": "r²SCAN", "starting_structure": "a calculated one, made by putting other elements into a structure from the Materials Project or the Crystallography Open Database and relaxing it with the learned potential PET-OMat"}, "ground_state": {"method": "r²SCAN", "program": "our DFT code", "energy_above_hull_meV_per_atom": 0, "magnetic_order": "none"}, "notes_on_the_results": {"notes": ["Within 1.5 eV of the Fermi level the density of states, per eV and atom and averaged over about 0.1 eV, is highest (1.16) at −1.30 eV. Within 1.5 eV of the Fermi level it is lowest (0.11) at +1.15 eV."]}, "run_times": {"this_property": ["Our DFT code, r²SCAN single point with density of states, 2 runs (6 atoms, 10×10×10 k-mesh, 18×18×18 k-mesh for the density of states): 9 to 10 s each on 16 vCPUs (AMD EPYC).", "Of these, the runs added for the analysis of the shells (methods run: r²SCAN) used 2.7 vCPU-minutes.", "Of these, the runs added for the analysis of the Fermi level (methods run: r²SCAN) used 2.4 vCPU-minutes.", "A calculation may also rest on runs that weren't added for it."]}}